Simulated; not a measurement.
{"material": "amorphous In₄₉Sn₃₇Si₁₄ oxide", "nominal_atomic_percent": {"In": 17.79, "O": 63.7, "Si": 5.08, "Sn": 13.43}, "how_its_cells_were_made": "The learned potential PET-MAD-S 1.6 cooled 6 melts of about 101 atoms (starting temperature 3400 to 4000 K) at 75 to 89 K/ps, with its pressure corrected to DFT's, to 45% of their starting temperature, and then to 300 K in a few ps. VASP, in r²SCAN+rVV10 without spin, then relaxed each glass's atoms and volume at 0 K. Springs kept the hot anions from pairing. So fast a quench leaves more disorder than a real glass has, and the composition may really crystallise or unmix.", "cell": "Number 1 of 6. One cell's values scatter about the glass's.", "atoms_in_the_cell": {"In": 18, "O": 65, "Si": 5, "Sn": 14}, "structure": {"method": "A learned potential's quench, last relaxed in r²SCAN+rVV10 by our DFT code.", "cubic_cell_side_angstrom": 10.894, "positions_angstrom": {"In": [[6.28, 10.73, 4.17], [8.39, 2.16, 4.57], [9.29, 0.49, 1.92], [7.01, 7.78, 9.48], [5.37, 10.55, 8.25], [1.17, 3.71, 10.61], [10.65, 2.67, 7.02], [5.54, 4.31, 4.31], [2.56, 0.33, 4.7], [10.56, 5.85, 5.76], [3.04, 3.31, 2.35], [4.47, 4.03, 9.34], [4.82, 6.91, 7.12], [3.71, 8.73, 10.08], [6.05, 2.44, 6.82], [1.3, 8.73, 1.52], [2.49, 6.71, 4.56], [2.42, 3.61, 5.32]], "O": [[8.43, 4.84, 9.25], [2.96, 4.7, 0.72], [6.05, 4.15, 7.98], [3.24, 4.91, 3.86], [4.78, 2.54, 10.77], [9.01, 7.79, 3.48], [1.66, 2.12, 6.49], [7.91, 6.55, 0.42], [2.04, 8.33, 8.8], [2.59, 8.2, 3.11], [6.83, 6.72, 7.8], [9.76, 4.48, 7.1], [0.64, 5.62, 9.58], [5.61, 6.11, 5.39], [0.14, 3.92, 4.64], [9.72, 5.17, 2.82], [10.67, 7.13, 1.36], [8.5, 6.27, 5.77], [3.22, 9.77, 1.06], [4.68, 6.76, 2.03], [9.64, 10.42, 8.99], [3.06, 7.79, 6.22], [2.57, 3.11, 9.01], [9.5, 1.24, 6.1], [10.03, 4.13, 0.26], [9.73, 1.39, 0.17], [7.32, 0.75, 1.08], [2.18, 2.09, 3.83], [4.9, 8.54, 8.41], [0.4, 6.88, 4.01], [9.35, 7.8, 9.56], [5.14, 5.68, 10.72], [6.02, 9.91, 2.11], [6.66, 0.46, 6.25], [4.7, 1.59, 8.1], [8.95, 9.33, 6.13], [4.18, 1.46, 2.06], [5.54, 0.0, 10.48], [1.71, 5.34, 6.33], [0.4, 7.53, 6.98], [7.38, 3.66, 5.66], [1.02, 0.15, 8.1], [9.62, 2.48, 2.93], [7.25, 9.73, 8.47], [0.08, 9.65, 10.86], [5.26, 4.0, 2.22], [0.98, 3.72, 2.02], [3.19, 10.64, 6.67], [1.71, 1.51, 0.2], [6.55, 1.95, 3.56], [8.27, 9.58, 0.31], [4.47, 3.03, 5.54], [6.05, 8.56, 4.24], [7.07, 5.55, 3.2], [4.22, 10.31, 3.98], [10.79, 9.99, 2.67], [2.77, 7.24, 0.29], [8.48, 10.89, 3.81], [3.6, 5.8, 8.44], [3.22, 10.79, 9.42], [7.98, 1.88, 8.41], [5.91, 8.56, 0.09], [7.35, 3.52, 0.61], [10.72, 2.51, 9.09], [0.92, 9.93, 5.27]], "Si": [[10.63, 3.78, 3.04], [10.14, 6.73, 2.85], [6.61, 10.09, 0.57], [9.5, 9.3, 10.16], [3.8, 6.1, 0.77]], "Sn": [[8.76, 2.92, 10.02], [3.68, 0.82, 0.23], [8.42, 10.89, 7.36], [7.24, 7.05, 4.5], [0.3, 0.65, 9.9], [9.7, 5.99, 10.49], [7.78, 5.02, 7.31], [6.6, 5.35, 1.27], [1.68, 9.23, 7.04], [2.73, 1.33, 7.98], [9.95, 9.59, 4.47], [1.72, 6.43, 8.11], [4.45, 8.79, 2.66], [6.04, 2.22, 1.53]]}}, "density": {"method": "The volume that VASP's r²SCAN+rVV10 gave after the learned potential's quench.", "known_error": "It was 4% from the measured density (root mean square) in 45 oxide glasses and dense films.", "g_per_cm3": 6.31}, "thermal_conductivity": {"method": "Calculated by the harmonic theory of Allen and Feldman, in r²SCAN+rVV10 without spin, by our plane-wave PAW DFT code. That relaxed the cell's atoms again at its volume, to 0.003 eV/Å, and found its force constants by perturbation theory, at 500 eV and Γ. They were interpolated to 4×4×4 wavevectors, with the long-ranged forces of the Born charges. A mode's diffusivity sums its couplings to the others by the heat flux, and we gave that sum's delta function a Gaussian's standard deviation of 1.1 meV, which is four spacings of the lower half of the modes. The modes have Bose–Einstein statistics, and the structure is frozen at every temperature. Anharmonicity, the long free paths of sound waves, any electrons' heat and a film's interfaces are left out.", "known_error": "It usually reads low, and it failed its check on films. For about 55 bulk oxide glasses at room temperature, it gave a median 0.8 of the measured value, and 0.65 to 1.1 for eight in ten. About a quarter of those were measured as diffusivities, which we multiplied by our own heat capacities. For 19 oxide and nitride films the median was 0.8 too, but that range was 0.5 to 1.6, and it predicted the changes between one laboratory's films no better than assuming none. In–Zn and In–Ga–Zn oxides read 0.45 to 0.75, and no oxide of Hf or Zr could be checked. Other temperatures are nearly unchecked, and the cold values can be much lower still, as Si₃N₄'s was at 100 K.", "at_300_k_w_per_m_k": 0.743, "along_x_y_and_z_at_300_k_w_per_m_k": [0.771, 0.733, 0.724], "by_temperature_w_per_m_k": {"100 K": 0.41, "150 K": 0.541, "200 K": 0.633, "250 K": 0.698, "300 K": 0.743, "400 K": 0.798, "500 K": 0.829, "600 K": 0.847}}, "dielectric_response": {"method": "Perturbation theory in r²SCAN+rVV10 by our DFT code, on a shifted 2×2×2 mesh, with the ions' part from the harmonic modes at Γ. One soft mode can dominate that part in a cell.", "known_error": "These weren't themselves checked against measurements. In 356 oxide cells both constants were a median 2% above those of a method in VASP, whose static constant erred by about 25% against measured oxides. That one was 1.6 to 1.8 times too high for five of nine films with much La or Zr, and only 0.4 to 0.6 of the four highest measured constants, those of Nb₂O₅, SrTa₂O₆, LaLuO₃ and a bismuth borate.", "electronic_dielectric_constant": 4.13, "static_dielectric_constant": 14.3, "mean_born_charges_e": {"In": 3.32, "O": -2.06, "Si": 3.45, "Sn": 4.06}}, "run_times": ["r²SCAN+rVV10 relaxation, perturbation theory with a field and Allen–Feldman sums in our DFT code (102 atoms): 674 s on 16 vCPUs (AMD EPYC)."]}